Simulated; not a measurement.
{"formula": "KNiCl3", "space_group": "P6_3/mmc", "property": "refractive index and optical absorption", "method": {"name": "r²SCAN+U by independent particles, moved to HSE06's gap, without excitons, local fields, phonons or spin–orbit coupling", "program": "dft", "known_error": "We have no test on magnets, and in our tests on 54 other crystals with direct gaps over 1.2 eV, it missed the refractive index measured below the gap by 3% on average."}, "notes": ["In a magnet one shift for all transitions is crude, and those within an ion's own shell, which colour many such crystals, are missing.", "The onsets share the error of HSE06's gap. In our tests on 44 magnetic insulators of 3d metals, HSE06 missed the measured gap, mostly an edge of absorption, by 0.7 eV on average, and was usually too wide.", "The remaining notes are on the crystal's structure and ground state.", "In our tests on five chlorides and bromides, the gap in r²SCAN with a U was up to 1.5 eV too narrow.", "r²SCAN+U can choose the wrong magnetic order, or give one to a crystal that really has none."], "caution": "Some of these results are doubtful; see the notes after them.", "structure": {"cell": {"a": 6.862, "c": 5.902}, "sites": [["K", "2c", "1/3", "2/3", 0.25], ["Ni", "2a", 0, 0, 0], ["Cl", "6h", 0.8396, 0.6792, 0.25]], "relaxed_in": "r²SCAN+U (U = 2.4 eV on Ni)", "starting_structure": "a calculated one from the Alexandria database"}, "values": {"refractive_index_at_long_wavelengths": 1.74, "electronic_permittivity": 3.02, "refractive_index_at_589_nm": 1.77, "refractive_index_at_589_nm_by_polarisation": {"across c": 1.75, "along c": 1.79}, "birefringence_at_long_wavelengths": 0.033, "birefringence_at_589_nm": 0.037, "abbe_number": 35, "onset_of_direct_absorption_at_1_per_μm_eV": 4.51, "onset_above_band_gap_eV": 0.13, "onset_of_direct_absorption_at_10_per_μm_eV": 4.66, "direct_absorption_at_589_nm_per_μm": 0, "efficiency_of_an_ideal_solar_cell_0.5_μm_thick_by_direct_absorption_percent": 0.0}, "ground_state": {"method": "r²SCAN+U", "program": "dft", "energy_above_hull_meV_per_atom": 0, "magnetic_order": "antiferromagnetic"}, "notes_on_the_results": {"notes": ["Every transition is moved up by 1.06 eV, which makes the least direct gap 4.41 eV, as in HSE06. The band gap in HSE06 is 4.38 eV, and without phonons nothing is absorbed between the two.", "The transition across r²SCAN+U's least direct gap is forbidden or nearly so: its Kane energy 2|p|²/m is under 0.01 eV. The first transition at that point whose mean Kane energy is 1 eV or more lies 2.66 eV higher.", "The polarisations' onsets lie close together: their spread, from where one reaches 1 per μm to where all do, is 0.06 eV.", "Up to 11 eV, the mean ε₂, smoothed by 0.1 eV, has 5 peaks, of which the lowest in energy and the most prominent are 0.63 at 4.7 eV, 2.0 at 5.2 eV, 0.85 at 6.0 eV and 1.9 at 6.8 eV.", "The order of its spins splits polarisations that the given structure makes alike, so the spread of the onsets is unsure, and the birefringence may owe something to that order."]}, "run_times": {"this_property": ["HSE06 single point with band energies (20 atoms, 18 k-points, bands at 8 k-points, spin-polarised): 84 s on 16 vCPUs (Intel Xeon).", "r²SCAN+U single point with independent-particle optics (20 atoms, 126 k-points, 205 bands, k·p interpolation between the k-points, spin-polarised): 1.9 min on 16 vCPUs (Intel Xeon).", "r²SCAN+U single point with independent-particle optics (20 atoms, 126 k-points, 1 k-point for the optics, 60 empty bands, spin-polarised): 51 s on 16 vCPUs (Intel Xeon).", "Together these used 66 vCPU-minutes."]}}